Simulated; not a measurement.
{"formula": "SrGaAlSe4", "space_group": "P4/nbm", "property": "Seebeck coefficient against doping and temperature", "of": {"carriers": "holes"}, "method": {"name": "Boltzmann equation at a constant relaxation time, on r²SCAN's bands with spin–orbit coupling and without rVV10", "program": "The DFT code and BoltzTraP2 26.3.1", "known_error": "In our only tests with gaps over 1 eV in r²SCAN, on three oxides and TiCoSb, whose gaps reach 2.2 eV, it fell short of all 14 measured coefficients, typically by a third."}, "notes": ["BoltzTraP2 interpolated the bands from 165 k-points that symmetry leaves distinct, and misses further points near the edges by about 1 meV.", "Each mass is that of one parabolic band with as many holes and the same conductivity or Seebeck coefficient.", "The values without an axis are for grains of all orientations side by side.", "While one sign of carrier conducts, the coefficient depends on how the relaxation time changes with energy, and not on its length. The second set of values has scattering in proportion to the density of states, which in doped crystals missed measurements by more, nearly always falling short, and sometimes had the wrong sign.", "The highest power factor is sought among the dopings of 10¹⁷ to 10²¹ per cm³ that give the coefficient the carriers' own sign, and leave the Fermi level within 0.5 eV of the gap.", "Doping only moves the Fermi level in the static crystal's bands, which is crude at 10²¹ per cm³. Phonon drag and polarons are left out, and whether the crystal can be so doped or so heated isn't calculated.", "The remaining notes are on the crystal's structure and ground state.", "The gap in r²SCAN+rVV10 is typically 20 to 30% too narrow, by our tests."], "values": {"net_doping_per_cm3": [1e+18, 1e+19, 1e+20, 1e+21], "seebeck_coefficient_microvolt_per_K": {"300 K": [628, 430, 234, 66], "600 K": [698, 500, 302, 114], "900 K": [737, 539, 341, 148]}, "seebeck_coefficient_with_scattering_by_density_of_states_microvolt_per_K": {"300 K": [598, 401, 208, 53], "600 K": [670, 472, 275, 87], "900 K": [705, 507, 309, 113]}, "seebeck_coefficient_by_axis_microvolt_per_K": {"a": {"300 K": [624, 426, 230, 61], "600 K": [692, 494, 296, 108], "900 K": [731, 533, 335, 143]}, "c": {"300 K": [637, 438, 243, 74], "600 K": [709, 510, 313, 123], "900 K": [747, 548, 350, 156]}}, "conductivity_over_relaxation_time_1e18_per_ohm_m_s": {"300 K": [0.025, 0.25, 2.5, 22], "600 K": [0.023, 0.23, 2.2, 20], "900 K": [0.02, 0.2, 2.0, 18]}, "conductivity_over_relaxation_time_by_axis_1e18_per_ohm_m_s": {"a": {"300 K": [0.026, 0.26, 2.5, 21], "600 K": [0.022, 0.22, 2.2, 19], "900 K": [0.019, 0.19, 1.9, 16]}, "c": {"300 K": [0.025, 0.25, 2.5, 24], "600 K": [0.024, 0.24, 2.4, 23], "900 K": [0.022, 0.22, 2.2, 20]}}, "fermi_level_below_the_valence_band_top_eV": {"300 K": [-0.13, -0.07, -0.01, 0.11], "600 K": [-0.31, -0.19, -0.07, 0.1], "900 K": [-0.51, -0.33, -0.15, 0.07]}, "conductivity_mass_in_electron_masses": {"300 K": [1.1, 1.1, 1.1, 1.3], "600 K": [1.2, 1.2, 1.3, 1.4], "900 K": [1.4, 1.4, 1.4, 1.6]}, "seebeck_mass_in_electron_masses": {"300 K": [2.8, 2.8, 2.8, 2.2], "600 K": [2.4, 2.4, 2.4, 2.1], "900 K": [2.2, 2.2, 2.2, 2.0]}, "highest_power_factor_over_relaxation_time_1e10_W_per_m_K2_s": {"300 K": 16, "600 K": 30, "900 K": 40}, "doping_at_that_power_factor_per_cm3": {"300 K": 3e+20, "600 K": 5e+20, "900 K": 7e+20}, "seebeck_coefficient_at_that_power_factor_microvolt_per_K": {"300 K": 160, "600 K": 171, "900 K": 179}, "gap_of_these_bands_eV": 2.23}, "structure": {"origin_choice": 2, "cell": {"a": 7.733, "c": 6.201}, "sites": [["Sr", "2a", 0.25, 0.25, 0], ["Ga", "2d", 0.75, 0.25, 0.5], ["Al", "2c", 0.75, 0.25, 0], ["Se", "8m", 0.0814, 0.9186, 0.2468]], "relaxed_in": "r²SCAN+rVV10", "starting_structure": "a calculated one, made by putting other elements into a structure from the Materials Project or the Crystallography Open Database and relaxing it with the learned potential PET-OMat"}, "ground_state": {"method": "r²SCAN+rVV10", "program": "dft", "energy_above_hull_meV_per_atom": 8, "magnetic_order": "none"}, "notes_on_the_results": {"notes": ["The bands have a gap of 2.23 eV, against a gap of 2.27 eV without spin–orbit coupling.", "Within 0.3 eV of their top, the valence bands have maxima at Γ (one valley, shared by 2 bands) and at Γ (one valley, 0.24 eV lower)."]}, "run_times": {"this_property": ["r²SCAN single point, 2 runs (14 atoms): 10 s (36 k-points) and 15 s (96 k-points) on 4 vCPUs (AMD EPYC).", "r²SCAN single point with band energies, 3 runs (14 atoms, 36 k-points): from 11 s (bands at 13 k-points) to 20 s (bands at 37 k-points) on 4 vCPUs (AMD EPYC), summing to 44 s.", "r²SCAN+SOC single point with band energies, 4 runs (14 atoms, 36 k-points): from 10 s (bands at 7 k-points) to 73 s (bands at 84 k-points) on 16 vCPUs, summing to 2.7 min.", "BoltzTraP2, band interpolation and Boltzmann transport (14 atoms, 12 bands, 165 irreducible k-points): 9 s on 4 vCPUs (AMD EPYC).", "BoltzTraP2, band interpolation and search for valleys (14 atoms, 12 bands, 165 irreducible k-points): 6 s on 4 vCPUs (AMD EPYC).", "Together these used 49 vCPU-minutes."]}}